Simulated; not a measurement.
{"property": "capture of carriers at a defect's level", "host": "wurtzite AlN", "formula": "AlN", "space_group": "P6_3mc", "defect": "Re on a site of Al", "symbol": "Re_Al", "level": "(+1/0)", "series": ["Capture at the levels of Re_Al in wurtzite AlN", "Capture at the (+1/0) level of Re_Al in wurtzite AlN, alone and with a neighbouring defect", "Capture at the (+1/0) level of defects on a site of Al in wurtzite AlN", "Capture at the (+1/0) level of Re on a cation's site, in several hosts"], "method": "Every value is calculated by DFT, and not measured, in our plane-wave PAW DFT code. Each is under its method's name: the screened hybrid HSE06; DD-r²SCAN, which is r²SCAN with a share of 1/ε∞ = 0.236 of unscreened exact exchange; the middle-range hybrid HISS; or plain r²SCAN, whose gap is too narrow. The cell has 160 sites, on r²SCAN's lattice, with one mean-value k-point and smooth cutoffs centred on 480 eV (HSE06 and HISS) and 510 eV (DD-r²SCAN and r²SCAN). Each charge's start came from a search of many sites, shapes and spins in r²SCAN and HSE06. HSE06 relaxed those starts. To find two states that a downhill path joins, one charge's structure is then given the other charge and relaxed. Each method relaxed both states at those spins, and followed each along the line through the minima, with closed shells kept unpolarised. Lower electronic states were searched for at both minima's structures, and not at the other points. The points take a looser SCF tolerance than the default, which moved a test's energy by under 0.2 meV. Where the carrier leaves its orbital on the defect, the difference of the two curves is extended as a straight line. Levels have Kumagai and Oba's correction (Phys. Rev. B 89, 195205), and count from that method's own band edges. The ions beyond the cell are added, as a second vibration that a point charge displaces, to the relaxation energies, Huang–Rhys factors, light, barriers and cross-sections. Cross-sections follow Alkauskas, Yan and Van de Walle (Phys. Rev. B 90, 075202), on each method's anharmonic curves. All take HSE06's electron–phonon coupling with the bands within 26 meV of the edge, uncorrected for the cell's charge, and a point charge's Sommerfeld factor at HSE06's harmonic mean mass. That analysis is by our own code. There is no spin–orbit coupling, dispersion term, vibrational entropy or narrowing of the gap by vibrations.", "lab_check": {"result": "This kind missed most of the marks that were set before it was compared with measurements. Only its levels passed. The figures are HSE06's, mostly for Si, Ge and GaN, and no gate oxide or silicon nitride was checked.", "levels": "Passed in HSE06 and DD-r²SCAN, and missed in the other two. 55 of 57 were found, and missed by 0.13 eV on average (10% of the gap), and by up to 0.67. DD-r²SCAN's missed by 0.13, HISS's by 0.18 and r²SCAN's by 0.28. Differences within a host missed by 0.14 eV, which is 90% of their mean size, though those over 0.2 eV had the right sign in 93% of pairs. The only three in oxides (Ga₂O₃ and ZnO) were all about 0.4 eV too shallow (34 to 71% of their depth). HSE06's gaps of GaN and AlN are 8% too narrow, and the other hybrids' 5 to 16% too wide. Oxides' gaps may be further off.", "relaxation_energies": "Missed. 20 were too large by 0.17 eV on average (53% of the measured mean), as an offset and not a factor, and the other hybrids' were larger still. In GaN about 0.07 eV of that comes from how the measured ones are defined. Changes within a host were good to 28%, and those over 0.1 eV had the right sign in 96% of pairs. Ten phonon energies were 37% too low, largely as they leave out the ions beyond the cell.", "light": "Missed. All 16 energies were too low, by 0.45 eV on average (17%; DD-r²SCAN's missed by 12% and HISS's by 11%) and by up to 1.3 in ZnO, though changes over 0.2 eV within a host all had the right sign. Ten widths in GaN were within 11% on average, but their order was unreliable.", "cross_sections": "Missed badly. 30 of 44 got a value. The 16 that release under three times their relaxation energy were off by a median factor of 10, and by up to 10⁵. The other 14 were off by a median factor of about 6,000, and by up to 10¹⁰ or more, nearly all too low, as were all 7 at attractive centres.", "barriers": "Missed. The cross-sections' own had a value for only 11, which missed by 0.02 eV on average, or as much as their size. Of the 16 classical barriers on the curves, 8 were under 0.1 eV, and the rest were 0.12 to 2.3 eV. So a high barrier or a small cross-section here doesn't show that the real capture is slow."}, "known_error": "A random sample, of 69 levels of 25 defects, was repeated in HSE06 in a cell about twice as large, at one k-point. In gaps over 2 eV the levels moved by 0.3% of the gap on average, the relaxation energies by 1.5% of their mean and the barriers by 5% of theirs. In narrower gaps those were 1.3%, 7% and 27%, the last mostly in a few cases. Cross-sections typically moved under twofold, but at worst by over 10⁵ (in Ge). By the later, fuller set of those repeats, about one in nine distances between the minima, and one in seven Huang–Rhys factors, moved by 10% or more. Searching 26 crossings in all coordinates changed their barriers by about 20% of their mean, and lowered 5 by over 0.1 eV. In a small cell, VASP's HSE06 repeated 172 sums of the two relaxation energies to 0.3% of their mean in the wider gaps, and to 0.5% in the narrower. In one more it ended in another electronic state, and was 55% higher. A barrier that rests on an extended curve is rough. Searching 47 defects again, with three times the random moves, found a state that was over 0.1 eV lower at 5 of their 154 stable charges (3%), all in oxides.", "definitions": "Q is the mass-weighted distance along the straight line from the higher charge's minimum (x = 0) to the lower's (x = 1). A charge's relaxation energy is its energy at the other's structure above its own minimum. Its phonon energy is from the cell's curvature along Q about that minimum, and its Huang–Rhys factor counts the phonons in its relaxation. A barrier on the curves is the least classical energy at which the two states meet, with the carrier at its band's edge. Tunnelling or a crossing off the line can make a real activation energy far lower, and a repulsive centre's field adds to it. Marcus's is (released − λ)²/4λ, for the mean relaxation energy λ, where the two are within twofold. A capture is inverted if it releases more than the final charge's relaxation energy. Light's energies are vertical ones, between the level and that band's edge. They're given where they lie in the gap and both charges keep the carrier on the defect, and don't show that it glows. A width is at half height, for a Gaussian. It takes one vibration along the line for all those in the cell, and so is narrower than they would give wherever soft and stiff ones both take part. A cross-section is for direct capture by many phonons alone, into one final structure, and is the coefficient over √(3kT/m), with the density-of-states mass. It leaves out capture through excited or hydrogen-like states, other vibrations, Auger capture and light, so a real one can be far larger. The carrier is taken to be in its band, though many oxides trap holes by themselves. A host's atom between the sites, with an empty site beside it, has sometimes just swung aside by about 1 Å, with its bonds whole. A small v is a vacancy.", "notes_with_values_in_HSE06_unless_they_name_another_method": ["Some of these results are doubtful; see the notes after them."], "band_gap_eV": {"HSE06": 5.59, "DD-r²SCAN": 6.65, "HISS": 6.62, "r²SCAN": 4.91}, "level_above_valence_band_eV": {"HSE06": 3.21, "DD-r²SCAN": 3.75, "HISS": 3.68, "r²SCAN": 2.72}, "distance_between_the_minima_u½Å": {"HSE06": 1.88, "DD-r²SCAN": 1.95, "HISS": 1.83, "r²SCAN": 1.99}, "longest_move_of_an_atom_Å": {"HSE06": 0.12, "DD-r²SCAN": 0.13, "HISS": 0.12, "r²SCAN": 0.13}, "part_of_each_relaxation_energy_from_ions_beyond_the_cell_eV": 0.2, "states": [{"charge": 1, "net_spin_μB": 1, "structure_in_HSE06": "One Re lies 0.31 Å from a 4-fold site of Al, with 5 N at 1.90 to 2.65 Å.", "relaxation_energy_eV": {"HSE06": 0.72, "DD-r²SCAN": 0.76, "HISS": 0.77, "r²SCAN": 0.71}, "phonon_energy_meV": {"HSE06": 35, "DD-r²SCAN": 35, "HISS": 38, "r²SCAN": 33}, "Huang_Rhys_factor": {"HSE06": 17.0, "DD-r²SCAN": 18.0, "HISS": 17.0, "r²SCAN": 17.0}}, {"charge": 0, "net_spin_μB": 0, "structure_in_HSE06": "One Re lies 0.41 Å from a 4-fold site of Al, with 5 N at 1.99 to 2.57 Å.", "relaxation_energy_eV": {"HSE06": 0.71, "DD-r²SCAN": 0.74, "HISS": 0.76, "r²SCAN": 0.69}, "phonon_energy_meV": {"HSE06": 35, "DD-r²SCAN": 35, "HISS": 38, "r²SCAN": 33}, "Huang_Rhys_factor": {"HSE06": 16.0, "DD-r²SCAN": 17.0, "HISS": 17.0, "r²SCAN": 17.0}}], "electron_capture": {"reaction": "Re_Al(+1) + e⁻ → Re_Al(0)", "centre": "attractive", "energy_released_eV": {"HSE06": 2.38, "DD-r²SCAN": 2.9, "HISS": 2.94, "r²SCAN": 2.18}, "Marcus's_barrier_eV": {"HSE06": 0.97, "DD-r²SCAN": 1.53, "HISS": 1.53, "r²SCAN": 0.79}, "emitted_light_eV": {"HSE06": 1.68, "DD-r²SCAN": 2.16, "HISS": 2.17, "r²SCAN": 1.49}, "its_width_at_0_K_eV": {"HSE06": 0.47, "DD-r²SCAN": 0.47, "HISS": 0.49, "r²SCAN": 0.45}, "absorbed_light_that_frees_the_carrier_eV": {"HSE06": 3.11, "DD-r²SCAN": 3.66, "HISS": 3.71, "r²SCAN": 2.89}, "doubts_on_the_cross_section": "In HSE06 the capture releases over three times its relaxation energy, where one vibration gives far too little, and other routes usually take over. The coupling along the line is very weak, as it is where symmetry forbids it, so other vibrations, or a band just past the edge, may carry the capture. An attractive centre often captures much faster through its hydrogen-like states.", "direct_multiphonon_cross_section_at_300_K_cm²": {"HSE06": 3.9e-24, "DD-r²SCAN": "under 1e-24", "HISS": "under 1e-24", "r²SCAN": 5.2e-23}, "in_HSE06": {"coupling_eV_per_u½Å": 0.0038, "coupling_taken_at": "Re_Al(+1)", "Sommerfeld_factor_at_300_K": 11.0, "coefficient_at_300_K_cm³_per_s": 8.2e-17, "cross_section_cm²": {"150 K": 1.4e-24, "450 K": 1.7e-23}, "its_activation_energy_near_300_K_eV": 0.07}}, "hole_capture": {"reaction": "Re_Al(0) + h⁺ → Re_Al(+1)", "centre": "neutral", "energy_released_eV": {"HSE06": 3.21, "DD-r²SCAN": 3.75, "HISS": 3.68, "r²SCAN": 2.72}, "barrier_rests_on_an_extended_curve_in": "HSE06, DD-r²SCAN, HISS and r²SCAN", "barrier_on_the_curves_eV": {"DD-r²SCAN": "over 2.5", "HISS": "over 2.5"}, "Marcus's_barrier_eV": {"HSE06": 2.18, "DD-r²SCAN": "over 2.5", "HISS": "over 2.5", "r²SCAN": 1.47}, "emitted_light_eV": {"HSE06": 2.49, "DD-r²SCAN": 2.99, "HISS": 2.91, "r²SCAN": 2.01}, "its_width_at_0_K_eV": {"HSE06": 0.48, "DD-r²SCAN": 0.48, "r²SCAN": 0.47}, "absorbed_light_that_frees_the_carrier_eV": {"HSE06": 3.92, "DD-r²SCAN": 4.49, "HISS": 4.45, "r²SCAN": 3.41}, "doubts_on_the_cross_section": "In HSE06 the capture releases over three times its relaxation energy, where one vibration gives far too little, and other routes usually take over.", "direct_multiphonon_cross_section_at_300_K_cm²": {"HSE06": "under 1e-24", "DD-r²SCAN": "under 1e-24", "HISS": "under 1e-24", "r²SCAN": "under 1e-24"}, "in_HSE06": {"coupling_eV_per_u½Å": 0.0047, "coupling_taken_at": "Re_Al(+1)", "Sommerfeld_factor_at_300_K": 1.0}}, "agreement_between_methods": {"the_level_lies": {"in the gap's upper half": "HSE06, DD-r²SCAN, HISS and r²SCAN"}, "the_lower_barrier_on_the_curves_is": {"the electron's": "HSE06, DD-r²SCAN, HISS and r²SCAN"}, "the_electron's_capture_is": {"inverted": "HSE06, DD-r²SCAN, HISS and r²SCAN"}, "the_hole's_capture_is": {"inverted": "HSE06, DD-r²SCAN, HISS and r²SCAN"}, "range_of_λ_among_the_hybrids_as_percent_of_its_mean": 7}, "atoms_in_HSE06": {"orbital_that_takes_the_carrier": "By Löwdin's projections at x = 0.5 and one k-point, which can make like atoms differ, it has 74% on Re1 (mostly d) and 7% on N1 (mostly p), and 1% on the half of the atoms that is furthest from the defect.", "bonds_and_near_distances_that_change_most_Å_from_+1_to_0": ["N4–Re1 2.109 → 2.229", "N1–Re1 1.902 → 1.992", "N5–Re1 2.654 → 2.567", "Al1–N1 1.941 → 1.884", "N1–Al2 1.918 → 1.870", "Al3–N1 1.917 → 1.871"], "columns": "atom | place at x = 0, in Å from the defect's middle | move to x = 1, in Å | moments at x = 0 and 1, in μB | Bader charges likewise", "nearest_atoms": ["Re1 | 0.00 0.00 0.00 | 0.06 0.02 -0.11 | 0.72 0.00 | 1.70 1.31", "N1 | -1.62 -0.95 -0.32 | -0.04 -0.02 0.00 | 0.08 0.00 | -2.07 -2.19", "N2 | 0.08 1.94 -0.32 | -0.02 0.07 0.00 | 0.03 0.00 | -2.11 -2.19", "N3 | 1.72 -0.92 -0.32 | 0.05 -0.05 0.00 | 0.02 0.00 | -2.12 -2.19", "N4 | 0.06 0.02 2.11 | 0.00 0.00 0.01 | 0.03 0.00 | -2.16 -2.24", "N5 | 0.06 0.02 -2.65 | 0.00 0.00 -0.02 | 0.00 0.00 | -2.42 -2.44", "Al1 | -1.55 -0.91 -2.26 | 0.01 0.00 0.06 | 0.02 0.00 | 2.48 2.48", "Al2 | -3.12 0.04 0.33 | 0.03 -0.02 0.01 | 0.01 0.00 | 2.48 2.48", "Al3 | -1.52 -2.75 0.33 | 0.00 0.03 0.01 | 0.01 0.00 | 2.48 2.48"]}, "curves_in_HSE06": {"columns": "x | Q in u½Å | the cell's energy in eV above its own minimum, of Re_Al(+1) | of Re_Al(0). Brackets mark a point that the curve leaves out, as one charge's electrons are changing their state there or before it, and a dash one that wasn't obtained.", "points": ["-2.24 | -4.23 | 2.596 | (4.541)", "-1.64 | -3.09 | 1.398 | 3.152", "-1.07 | -2.02 | 0.598 | 2.033", "-0.52 | -0.97 | 0.139 | 1.133", "0.00 | 0.00 | 0.000 | 0.506", "0.25 | 0.47 | 0.033 | 0.287", "0.50 | 0.94 | 0.131 | 0.129", "0.75 | 1.41 | 0.295 | 0.032", "1.00 | 1.88 | 0.524 | 0.000", "1.52 | 2.86 | (1.076) | 0.143", "2.07 | 3.89 | – | 0.603", "2.62 | 4.93 | – | 1.401", "3.20 | 6.03 | – | 2.601"]}, "host_crystal": {"primitive_cell_Å": ["3.1071 0.0000 0.0000", "-1.5536 2.6908 0.0000", "0.0000 0.0000 4.9789"], "supercell_matrix": [[-4, 0, 0], [1, -2, 2], [2, 5, 0]], "nearest_image_Å": 12.4, "means_over_directions_in_r²SCAN": {"optical_permittivity": 4.24, "static_permittivity": 8.23, "mean_longitudinal_optical_phonon_meV": 113}, "masses_of_one_band_and_valley_in_HSE06": {"electron": {"density_of_states": 0.3, "harmonic_mean": 0.3}, "hole": {"density_of_states": 1.6, "harmonic_mean": 0.64}}}, "notes_on_the_results": {"notes_with_values_in_HSE06_unless_they_name_another_method": ["In HISS the carrier changes its orbital on the defect between the minima. The curves keep to one orbital, so barriers beyond that change are less sure."]}, "run_times": ["HSE06 relaxation and search for lower electronic states in our DFT code, 3 runs (160 atoms): 35 to 61 s each on one H100.", "HSE06 in our DFT code: both charges' relaxations, the points of both curves, and the searches for lower electronic states (160 atoms): 215 s on one H100.", "HSE06 relaxation of the perfect supercell, and band edges in the primitive cell, in our DFT code (160 atoms): 16 s on one H200.", "HSE06 electron–phonon couplings with the band edges in our DFT code (160 atoms): 66 s on one H100.", "DD-r²SCAN in our DFT code: both charges' relaxations, the points of both curves, and the searches for lower electronic states (160 atoms): 328 s on one H100.", "DD-r²SCAN relaxation of the perfect supercell, and band edges in the primitive cell, in our DFT code (160 atoms): 17 s on one H200.", "HISS in our DFT code: both charges' relaxations, the points of both curves, and the searches for lower electronic states (160 atoms): 311 s on one H100.", "HISS relaxation of the perfect supercell, and band edges in the primitive cell, in our DFT code (160 atoms): 34 s on one H200.", "r²SCAN in our DFT code: both charges' relaxations, the points of both curves, and the searches for lower electronic states (160 atoms): 1,541 s on 32 vCPUs (Intel Xeon).", "r²SCAN relaxation of the perfect supercell, and band edges in the primitive cell, in our DFT code (160 atoms): 12 s on one H200."]}